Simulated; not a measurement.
{"step": "SiH3F* → SiH3* + F*", "face": "CsCl-type RuSi(110)", "about": "Part of a network of reactions for the thermal atomic layer deposition of RuSi on itself. The slab was cut from the crystal at rev-vdW-DF2's lattice (a = 2.931 Å), and is 6.3 Å thick, with its lowest 50% of atoms held and Ru and Si outermost. In rev-vdW-DF2 it had the lowest surface energy of 8 endings of 5 low-index faces that aren't polar, each in its smallest cell, at chemical potentials midway between those of the film's equilibria with its two neighbouring solids. In rev-vdW-DF2's tests of this slab with Cl, CO and an adatom, a finer k-mesh than the energies' moved an energy of adsorption by up to 0.03 eV (1.5%), a wider cell (where the site was the same) by 0.02 eV (1.1%), and more held layers by 0.04 eV (2.2%), where the percentages are of those energies' mean size. The film is taken to be this form of the crystal, though it may grow in another, or be amorphous.", "method": "Plane-wave PAW DFT in our DFT code. rev-vdW-DF2 made the structures and vibrations, from starts that learned potentials proposed, and r²SCAN+rVV10, optB88-vdW and RPBE are single points on those structures. optB88-vdW is close kin to rev-vdW-DF2, so their agreement shows little, and RPBE has no dispersion, so it binds large fragments too weakly. A star marks what is adsorbed. Each fragment is alone in its cell on a clean face, where a film that grows is crowded and rough. Energies are electronic, with no zero-point energy unless they say so. The slab is Ru32Si32, with its lowest 32 atoms held, in a cell of 0.97 nm² by 22.5 Å, with a dipole correction. Its k-mesh is 2×2 shifted for structures and 3×3 for energies, which are extrapolated from a Gaussian smearing of 0.2 eV. Each energy had a search for lower electronic states. rev-vdW-DF2's also tested for a magnet, and the other methods have spin only where it found one. Wavenumbers are with the slab held still, so by the reduced mass the stretch of a bond to one of its atoms is too low, by up to about half where that atom is much the lighter. Reactants and products are each at their lowest found, and apart, from runs that aren't among those timed here. For a metal complex that any cycle doses, a whole silane, H2, O2, O3 and N2O, that is only among the forms in which it lands from the gas. Free molecules and solids were relaxed in rev-vdW-DF2 too, in cells and meshes of their own, and each method has one cutoff for them and the slab. Atoms count as bonded within 1.22 times the sum of their covalent radii plus 0.1 Å, and hollows of different stacking aren't told apart.", "search": "The learned potential PET-MAD began 18 scans and 40 guesses with the bonds half made, and refined the lowest, which it also tried at 24 other places. Another learned potential climbed from 32 copies of the lowest tops. DFT tried 1 of the lowest paths, and a lower one may exist. Moves between sites and conformers are taken to be faster than the step. One calculator jumped between all these structures, which is the likely cause of any warning on its trajectory's energy.", "known_errors": ["Against 15 barriers of small molecules on Ru, Rh, Ir and NiAl, derived from measurements (three are those of functionals that match molecular beams, one of them RPBE), the mean absolute error was 0.41 eV (46% of the mean size) in rev-vdW-DF2, 0.50 (55%) in r²SCAN+rVV10, 0.35 (39%) in optB88-vdW and 0.16 (18%) in RPBE. On average rev-vdW-DF2 put the 7 from the gas 0.56 eV (77%) too low, the 5 splittings on the surface 0.29 eV (31%) too low and the 3 recombinations 0.28 eV (22%) too high. In rev-vdW-DF2, 29 differences between them of over 0.2 eV (0.87 on average) were 58% off, and 86% had the right sign. So rev-vdW-DF2 missed our pass mark (0.2 eV and 25%, with differences under 50% off and 85% right in sign). RPBE met it. Trends between faces are barely tested. No measured case had a halogen, a precursor or a large ligand, or was on Mo or a silicide.", "A random 162 steps were searched again on PET-MAD alone, about three times as hard and from another seed. In rev-vdW-DF2 its top was over 0.1 eV lower (about 14% of a typical barrier) in 24, and that much higher in 11. Only 10 of the lower ones were converged saddles that lead to the products, and those were at most 0.5 eV lower.", "As a test of the program alone, VASP made r²SCAN+rVV10 single points on the same structures for 1099 steps of smaller fragments without spin. Its barriers differed from our DFT code's by a mean 0.004 eV (0.6% of their mean size), and by at most 0.03."], "outcome": "The top is a saddle that was converged on DFT's forces, with a negative curvature along its mode. DFT relaxations from its two sides gave the structures before and after it. Those could stop at 0.05 eV/Å, so either may be a shelf and no true minimum.", "top_above_the_reactants_eV": {"rev-vdW-DF2": 1.03, "r²SCAN+rVV10": 1.15, "optB88-vdW": 0.99, "RPBE": 1.13, "range": "0.16 eV, 15% of their mean size (0.16 eV without RPBE)"}, "top_above_the_free_molecule_eV": {"rev-vdW-DF2": -0.64, "r²SCAN+rVV10": -0.77, "optB88-vdW": -0.49, "RPBE": 0.1, "range": "0.87 eV, 174% of their mean size (0.28 eV without RPBE)", "signs": "differ, but only by RPBE's"}, "reaction_energy_eV": {"rev-vdW-DF2": 0.62, "r²SCAN+rVV10": 0.78, "optB88-vdW": 0.43, "RPBE": 0.56, "range": "0.35 eV, 59% of their mean size (0.35 eV without RPBE)", "signs": "agree"}, "rates": {"about": "By transition-state theory, at kT/h over the highest in free energy of the top and the two sides, with no tunnelling, diffusion or count of equivalent paths. Where two fragments meet, a constant is per site, and is to be multiplied by both coverages. The adsorbate's atoms vibrate harmonically on a rigid slab, with imaginary modes and those under 50 cm⁻¹ raised to that, which understates the entropy of what is loosely bound.", "°C": [200, 300, 400], "forward": {"rev-vdW-DF2_zero_point_change_to_the_top_eV": -0.05, "rev-vdW-DF2_prefactor_over_the_top_at_300_°C_per_s": "2.6e+12", "log10_rate_constant_per_s": {"rev-vdW-DF2": [2.0, 3.8, 5.1], "r²SCAN+rVV10": [0.7, 2.8, 4.3], "optB88-vdW": [2.4, 4.2, 5.5], "RPBE": [0.9, 3.0, 4.4], "range": [1.7, 1.4, 1.2], "range_without_RPBE": [1.7, 1.4, 1.2]}}, "backward": {"rev-vdW-DF2_zero_point_change_to_the_top_eV": -0.05, "rev-vdW-DF2_prefactor_over_the_top_at_300_°C_per_s": "1.6e+12", "log10_rate_constant_per_s": {"rev-vdW-DF2": [8.4, 9.0, 9.5], "r²SCAN+rVV10": [8.8, 9.4, 9.8], "optB88-vdW": [6.8, 7.8, 8.4], "RPBE": [6.6, 7.6, 8.3], "range": [2.2, 1.8, 1.5], "range_without_RPBE": [2.0, 1.6, 1.4]}}, "from_the_gas": {"about": "Of an ideal gas that is trapped at every collision, and then either leaves or takes this step, on 15 sites a nm².", "collisions_per_site_and_s_at_10_Pa": [11000.0, 10000.0, 9600.0], "log10_chance_per_collision": {"rev-vdW-DF2": [0.0, 0.0, 0.0], "r²SCAN+rVV10": [0.0, 0.0, 0.0], "optB88-vdW": [0.0, -0.1, -0.4], "RPBE": [-5.0, -4.8, -4.6], "range": [5.0, 4.8, 4.6], "range_without_RPBE": [0.0, 0.1, 0.4]}}}, "in_rev-vdW-DF2": {"apart": {"SiH3F*": "Si to 2 Ru; H to 1 Ru (×2)", "F*": "F to 1 Si", "SiH3*": "Si to 2 Ru; H to 1 Ru"}, "along_the_path": {"before": {"eV_against_the_top_on_the_structures_mesh": -1.04, "parting_F1–Si2_Å": 1.62, "bonded": "Si to 2 Ru; H to 1 Ru (×2)"}, "top": {"eV_against_the_top_on_the_structures_mesh": 0.0, "parting_F1–Si2_Å": 2.3, "bonded": "F to 1 Si; Si to 2 Ru and 2 Si; H to 1 Ru (×2)"}, "after": {"eV_against_the_top_on_the_structures_mesh": -0.19, "parting_F1–Si2_Å": 3.07, "bonded": "F to 1 Si; Si to 2 Ru and 1 Si; H to 1 Ru (×2)"}}, "at_the_top": {"bonds_to_the_slab_Å": {"F1–Si(s)": [1.73], "Si2–Ru(s)": [2.31, 2.31], "Si2–Si(s)": [2.6, 2.78], "H3–Ru(s)": [1.68], "H5–Ru(s)": [1.68]}, "own_bonds_Å": {"Si2–H3": 1.87, "Si2–H4": 1.48, "Si2–H5": 1.86}, "bader_charge_e": -0.34, "bader_charges_e": {"F1": -0.88, "Si2": 1.61, "H3": -0.23, "H4": -0.6, "H5": -0.24}, "work_function_eV": {"clean": 5.14, "with_it": 4.83}, "d_band_centre_of_the_bonded_atoms_when_clean_eV": -1.33, "largest_move_of_a_slab_atom_Å": 0.61, "wavenumbers_cm-1": "164i 160 167 253 367 418 431 463 532 581 692 746 1753 1765 2213", "structure_Å": "F1 0.00 0.00 2.29; Si2 1.82 -1.29 1.73; H3 2.60 0.42 1.65; H4 2.15 -1.52 3.15; H5 0.48 -2.58 1.65; Si(s) -0.25 0.18 0.59; Si(s) 3.38 -2.39 -0.03; Ru(s) 0.63 -2.26 0.01; Ru(s) 2.34 0.16 0.01"}}, "doubts": ["Some of these results are doubtful; see the notes after them."], "notes_on_the_results": {"doubts": ["On PET-MAD the molecule broke as it landed in 17 of 40 tries, so it probably also has a faster way to split than this one."]}, "run_times": ["a search for a fragment's poses with the learned potential PET-MAD (69 atoms): 247 s on 16 vCPUs (AMD EPYC).", "a search for a step's saddles with the learned potential PET-MAD (69 atoms): 746 s on 16 vCPUs (AMD EPYC).", "rev-vdW-DF2 search for a saddle and its ends in our DFT code, with the learned potential PET-MAD choosing the steps (69 atoms): 210 s on 16 vCPUs (AMD EPYC).", "rev-vdW-DF2 relaxation of a slab in our DFT code (64 atoms): 22 s on 16 vCPUs (AMD EPYC).", "rev-vdW-DF2 single point on a slab in our DFT code, with a search for lower electronic states, 3 runs (64 to 69 atoms): 13 to 132 s each on 16 vCPUs (AMD EPYC).", "r²SCAN+rVV10 single point on a slab in our DFT code, with a search for lower electronic states, 2 runs (64 to 69 atoms): 57 to 315 s each on 16 vCPUs (AMD EPYC, Intel Xeon).", "optB88-vdW single point on a slab in our DFT code, with a search for lower electronic states, 2 runs (64 to 69 atoms): 25 to 26 s each on 16 vCPUs (AMD EPYC).", "RPBE single point on a slab in our DFT code, with a search for lower electronic states, 2 runs (64 to 69 atoms): 15 to 42 s each on 16 vCPUs (AMD EPYC).", "searches for saddles and their ends with a learned potential, and not DFT (69 atoms): 5 s on one shared H100.", "rev-vdW-DF2 force constants of an adsorbate by finite differences in our DFT code (69 atoms): 332 s on 16 vCPUs (AMD EPYC)."]}